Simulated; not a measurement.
{"formula": "SrNbO2N", "space_group": "Ima2", "property": "dielectric response", "method": {"name": "r²SCAN perturbation theory, at 0 K", "program": "dft", "known_error": "In our tests against measurements, in r²SCAN, electronic permittivities over 5, in transition metals' compounds, were typically 16% too high (12 crystals)."}, "notes": ["The indices and the reflectance, at normal incidence, hold well below the gap and above the vibrations, and the polarisability is by Clausius and Mossotti's relation. A single permittivity is a mean over directions, and the single index and the reflectance follow from the mean electronic permittivity. The principal indices are listed lowest first, and the birefringence is their spread.", "Tensors have x along a and y in the plane of a and b, and a Born tensor is that of the atom at its site's listed position, with a row for each direction of the field. An element's sites are numbered in the structure's order.", "The listed frequencies are harmonic, at Γ and transverse, with each degenerate set given once, and a negative one is imaginary. Stability away from Γ wasn't calculated.", "The remaining notes are on the crystal's structure and ground state.", "The gap in r²SCAN is typically 20 to 30% too narrow, by our tests."], "values": {"static_permittivity": null, "electronic_permittivity": 5.91, "ionic_permittivity": null, "refractive_index": 2.43, "principal_refractive_indices": [2.333, 2.461, 2.496], "birefringence": 0.163, "reflectance_below_the_gap": 0.174, "electronic_polarisability_Å3_per_formula_unit": 9.96, "static_permittivity_tensor": null, "electronic_permittivity_tensor": [[5.44, 0, 0], [0, 6.05, 0], [0, 0, 6.23]], "born_charges_e": [{"site": "Sr", "mean": 2.53, "tensor": [[2.65, 0.05, 0], [-0.14, 2.52, 0], [0, 0, 2.43]]}, {"site": "Nb", "mean": 6.87, "tensor": [[6.93, 0, 0], [0, 7.25, 0.09], [0, -0.73, 6.42]]}, {"site": "O1", "mean": -3.08, "tensor": [[-5.61, -0.3, 0], [-1.06, -1.79, 0], [0, 0, -1.86]]}, {"site": "O2", "mean": -2.9, "tensor": [[-1.97, 0, 0], [0, -4.29, 1.58], [0, 1.1, -2.44]]}, {"site": "N", "mean": -3.41, "tensor": [[-1.99, 0, 0], [0, -3.69, -2.15], [0, -2.36, -4.56]]}], "infrared_active_frequencies_cm-1": [-83, 120, 130, 143, 145, 156, 167, 210, 240, 249, 283, 291, 320, 326, 425, 436, 530, 569, 574, 596, 772, 960], "permittivity_that_each_adds": null, "other_optical_frequencies_cm-1": [77, 135, 273, 337, 438], "highest_polar_longitudinal_frequency_cm-1": 991}, "structure": {"cell": {"a": 7.995, "b": 5.768, "c": 5.832}, "sites": [["Sr", "4a", 0, 0, 0], ["Nb", "4b", 0.25, 0.0134, 0.5003], ["O", "4a", 0, 0, 0.4517], ["O", "4b", 0.25, 0.7204, 0.6688], ["N", "4b", 0.25, 0.2218, 0.7397]], "relaxed_in": "r²SCAN", "starting_structure": "a calculated one from the Open Quantum Materials Database"}, "ground_state": {"method": "r²SCAN", "program": "dft", "energy_above_hull_meV_per_atom": 0, "magnetic_order": "none"}, "notes_on_the_results": {"notes": ["The static permittivity is too unsure to count as a result. A vibration at Γ is imaginary, at 83i cm⁻¹, so in r²SCAN the crystal would distort, unless zero-point motion or heat holds it. The ions' response holds only at a minimum. Moving the atoms along the vibration at 83i cm⁻¹ would lower the space group to Cc. From the electrons and the real vibrations alone, the static permittivity would be 46.5 along a, 37.4 along b and 23.6 along c, with a mean of 35.8.", "The lowest optical vibration's kinetic energy is 70% O, 18% N and 11% Sr, and the highest one's 72% N and 26% O.", "By site, the lowest vibration's kinetic energy is 53% O1, 18% N, 18% O2 and 11% Sr."]}, "run_times": {"this_property": ["r²SCAN DFPT Γ-point phonons, permittivity and Born charges with their ground state (10 atoms, 5×5×5 k-mesh, further k-points of its own for the field's response): 34 s on 16 vCPUs (AMD EPYC)."]}}